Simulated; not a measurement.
{"film": "amorphous AlN", "guest": "Fe", "charge": "+1", "method": "Plane-wave PAW DFT in our DFT code, at Γ, in fixed periodic cells with one added atom of the guest. Many starts were proposed by a learned potential, and r²SCAN found every structure here, with a cutoff of 330 eV, coarse grids and a held total spin. Energies are single points at those structures, with a free spin and the program's search for lower electronic states, in r²SCAN, r²SCAN+rVV10 and PBEsol at 570 eV, and in HSE06 and DD-PBE0 at 510 eV. (The cutoffs are smooth, and the program's warnings quote their upper ends, 10% higher.) Another method may prefer another site, spin or path than r²SCAN's. DD-PBE0 is PBE0 with 1/ε∞ of exact exchange, here 0.23. A full shell with a wide gap was tested for a magnetic state only in r²SCAN. There is no spin–orbit coupling, and no thermal or zero-point term. A cell's highest filled and lowest empty Kohn–Sham levels are given where they lie at the guest, shifted for its images, which can put them outside the gap.", "cells": "The film is modelled by 6 periodic cells, with no surface, which were chosen from 12 for a low energy and a wide gap. First the learned potential PET-MAD-S 1.6 quenched them from the melt at a median rate of about 100 K/ps, with springs to keep hot anions from pairing. r²SCAN, in an earlier build of our DFT code, then aged each by keeping whichever of over 100 local disturbances lowered it, and r²SCAN+rVV10 relaxed it to zero stress. This record uses 3 of them.", "check_against_measurements": "This film and charge haven't been checked. In the method's main check, which it missed, singly charged ions' barriers in SiO₂ and As₂Se₃ were about a quarter too low. Six looser comparisons were from 56% too low to 31% too high, and four disputed or doubtful measurements were missed by factors of 2 to 9.", "known_errors": "Cells' barriers scatter by a median 21% of their mean. A missed chain leaves a barrier too high, and a missed site too low. Searched twice as hard from another seed, 11 barriers under 2.8 eV moved by a mean of 7% (37% at worst). Higher ones are usually too high: 11 moved by a mean of 12% (39% at worst), mostly downwards. The RPA, at r²SCAN's structures, differed from 113 full shells' barriers by a mean of 4%, and VASP's r²SCAN from 14 barriers by 1%. In cells four times as large, 9 barriers at charge +1 moved by a mean of 1.4%, and 3 other saddles weren't found again. Real films have rarer and deeper traps, and other defects, than a few small cells do.", "film_alone": {"atoms_in_a_cell": {"Al": 54, "N": 54}, "density_g_per_cm3": 3.11, "r²SCAN_permittivity_at_Γ_as_a_median_of_three_cells": {"static": 9.71, "optical": 4.26}, "gap_at_Γ_eV": {"r²SCAN": 2.81, "r²SCAN+rVV10": 2.77, "PBEsol": 2.27, "HSE06": 3.54, "DD-PBE0": 4.12}}, "definitions": "A cell's barrier is the highest top on the lowest chain of hops found that takes the guest from its lowest site to a site at least 10 Å away, and counts from the lowest site. The search, in r²SCAN, pulled the guest from the low sites in many directions, ran elastic bands between some of them, converged the saddles that mattered, and relaxed to both sides of each. The other methods were run only at the first site and r²SCAN's one or two highest tops, so they can miss their own highest. It's that atom's own barrier, with no field and no other defect. The charge is the whole cell's, and the barrier has no correction for its images. The film's strain energy is that of its atoms as they stand, with the guest taken away, over the untouched film. Its lasting change compares the last site with the first, each emptied and relaxed. Two of the film's atoms count as bonded up to 0.33 Å over their covalent radii's sum, unless both are Si, Ge, B or P and they share two or more N, O or C neighbours. A bond is listed as broken or made only if their distance also changes by over 0.5 Å, and a metal's contacts with metals, Si or Ge aren't listed.", "this_charge's_mean_energy_over_the_stablest_at_mid-gap_eV": {"r²SCAN": 0.0, "HSE06": 0.0}, "mean_barrier_eV": {"r²SCAN": 2.88, "r²SCAN+rVV10": 2.88, "PBEsol": 2.71, "HSE06": 2.82, "DD-PBE0": 2.82}, "methods_spread_percent_of_r²SCAN's": 6, "methods_agree_on_the_cells'_order": true, "rates": {"about": "log₁₀ of the rate a second of such a move, from each method's mean barrier, with an assumed prefactor of 10¹³ a second, no field, and the film and the charge unchanged. An error of 0.2 eV is 1.5 powers of ten at 400 °C.", "100 °C": {"r²SCAN": -25.9, "r²SCAN+rVV10": -25.9, "PBEsol": -23.6, "HSE06": -25.1, "DD-PBE0": -25.1, "r²SCAN's_slowest_and_fastest_cells": [-30.1, -19.2]}, "400 °C": {"r²SCAN": -8.6, "r²SCAN+rVV10": -8.6, "PBEsol": -7.3, "HSE06": -8.1, "DD-PBE0": -8.1, "r²SCAN's_slowest_and_fastest_cells": [-10.9, -4.8]}}, "by_cell": {"cell 1": {"search": "266 pulls and 18 bands met 85 sites and 21 converged saddles, in 9,089 force calls, of which the last 3,989 gained little or nothing.", "barrier_eV": {"r²SCAN": 2.38, "r²SCAN+rVV10": 2.37, "PBEsol": 2.18, "HSE06": 2.35, "DD-PBE0": 2.34}, "r²SCAN": {"lowest_site": {"film's_bonds_changed": {"made": {"Al–N": 1}}, "neighbours_Å": "N 1.79, N 1.86, Al 3.11", "guest's_Bader_charge_e": 0.48, "cell's_moment_μB": 3.0, "guest's_Hirshfeld_moment_μB": 2.75, "highest_filled_level": {"over_the_film's_valence_edge_eV": 0.16, "share_on_the_guest": 0.72}, "lowest_empty_level": {"over_the_film's_valence_edge_eV": 2.2, "share_on_the_guest": 0.79}, "film's_strain_energy_eV": 1.26, "atoms_within_3.6_Å_of_the_guest_xyz": "N 1.20 1.27 0.40; N -1.29 -1.10 -0.76; Al -1.03 0.05 -2.20; Al -2.56 -0.46 0.70; Al -0.09 -2.66 -0.52; Al 2.14 0.28 1.71; Al 0.03 2.64 0.80; Al 2.11 1.79 -1.07; N -1.85 -0.28 2.44; Al -0.29 -1.30 2.81; N -0.31 -2.77 1.48; N 1.55 -2.36 -1.47; N -3.15 1.18 0.20; N -0.96 3.20 -0.66; N 1.12 -0.10 3.22; N 0.22 -0.18 -3.46; Al -2.42 2.24 -1.15; N -0.29 2.39 2.53; Al 1.77 -1.10 -2.81; N 2.61 0.46 -2.28; N 3.13 -1.25 1.17"}, "highest_top": {"distance_from_the_lowest_site_Å": 2.6, "film's_bonds_changed_since_then": "none", "neighbours_Å": "N 1.95, N 2.04, Al 2.23, N 2.30, Al 2.37, N 2.46", "guest's_Bader_charge_e": 0.51, "cell's_moment_μB": 3.0, "guest's_Hirshfeld_moment_μB": 2.61, "highest_filled_level": {"over_the_film's_valence_edge_eV": 1.44, "share_on_the_guest": 0.69}, "film's_strain_energy_eV": 1.68, "atoms_within_3.6_Å_of_the_guest_xyz": "N -1.60 -0.62 -0.93; N 1.31 0.61 1.44; Al 1.98 0.98 -0.27; N 0.65 1.40 -1.71; Al 0.00 -0.37 2.34; N -0.27 -2.01 1.38; Al -0.85 -2.29 -0.43; Al -0.86 0.52 -2.31; Al -2.47 -0.12 0.75; N -1.50 0.68 2.10; N 2.64 -0.63 -0.81; Al 1.40 2.39 1.86; Al -1.38 2.55 1.68; N 0.31 -2.82 -1.82; Al 0.56 3.29 -1.21; N -1.05 3.39 0.03; Al -3.19 0.19 -1.57; N 2.04 2.95 0.20"}, "hops": [{"top_eV": 2.38, "neighbours_at_the_top_Å": "N 1.95, N 2.04, Al 2.23, N 2.30, Al 2.37, N 2.46", "next_site_eV": 0.84, "neighbours_there_Å": "N 1.88, N 2.06, N 2.12, Al 2.41", "guest_moves_Å": 4.6, "film's_largest_move_Å": 1.5, "lesser_sites_passed": 2}, {"top_eV": 1.43, "neighbours_at_the_top_Å": "N 1.95, N 2.11, N 2.27, Al 2.35, Al 2.48", "next_site_eV": 1.1, "neighbours_there_Å": "N 1.86, N 1.90, Al 2.29", "guest_moves_Å": 1.8, "film's_largest_move_Å": 0.7, "lesser_sites_passed": 1}, {"top_eV": 1.4, "neighbours_at_the_top_Å": "N 1.90, N 1.94, Al 2.32, N 2.60", "next_site_eV": 1.17, "neighbours_there_Å": "N 1.86, N 1.87, Al 2.50", "guest_moves_Å": 1.7, "film's_largest_move_Å": 0.8}, {"top_eV": 2.25, "neighbours_at_the_top_Å": "N 1.92, N 1.97, N 2.25, Al 2.30, Al 2.31, N 2.56", "next_site_eV": 0.48, "neighbours_there_Å": "N 1.99, N 2.02, Al 2.25, N 2.27, Al 2.44, N 2.48, Al 2.71", "guest_moves_Å": 2.3, "film's_largest_move_Å": 2.3, "lesser_sites_passed": 2}, {"top_eV": 1.78, "neighbours_at_the_top_Å": "N 2.05, N 2.08, N 2.25, Al 2.39, Al 2.46, Al 2.51, Al 2.53, N 2.55", "next_site_eV": 1.36, "neighbours_there_Å": "N 1.91, N 2.12, N 2.13, Al 2.44, Al 2.53", "guest_moves_Å": 4.0, "film's_largest_move_Å": 0.5, "lesser_sites_passed": 2}, {"top_eV": 2.03, "neighbours_at_the_top_Å": "N 2.00, N 2.05, N 2.34, Al 2.46, Al 2.52, Al 2.60", "next_site_eV": 1.64, "neighbours_there_Å": "N 2.06, N 2.23, Al 2.35, N 2.39, Al 2.39, N 2.48, Al 2.50, N 2.55, Al 2.57, Al 3.11", "guest_moves_Å": 2.5, "film's_largest_move_Å": 0.7, "lesser_sites_passed": 1}], "film's_bonds_changed_at_the_end": {"broken": {"Al–N": 2}, "made": {"Al–N": 1}}, "lasting_change_in_the_film_eV": 0.52}}, "cell 2": {"search": "15 paths that a learned potential proposed, 242 pulls and 17 bands met 126 sites and 51 converged saddles, in 10,297 force calls, of which the last 4,820 gained little or nothing.", "barrier_eV": {"r²SCAN": 3.19, "r²SCAN+rVV10": 3.21, "PBEsol": 3.05, "HSE06": 3.09, "DD-PBE0": 3.09}, "r²SCAN": {"lowest_site": {"film's_bonds_changed": {"broken": {"Al–N": 2}, "made": {"Al–N": 1}}, "neighbours_Å": "N 1.91, N 1.92, N 2.25, Al 2.47, Al 2.53", "guest's_Bader_charge_e": 0.45, "cell's_moment_μB": 3.0, "guest's_Hirshfeld_moment_μB": 2.8, "highest_filled_level": {"over_the_film's_valence_edge_eV": 0.47, "share_on_the_guest": 0.74}, "lowest_empty_level": {"over_the_film's_valence_edge_eV": 2.37, "share_on_the_guest": 0.41}, "film's_strain_energy_eV": 1.54, "atoms_within_3.6_Å_of_the_guest_xyz": "N -0.21 1.09 -1.55; N -0.97 -0.35 1.61; N 2.15 -0.52 0.38; Al 2.13 1.25 -0.11; Al 1.50 -1.88 -0.81; Al -1.77 1.85 -0.76; Al -0.04 -0.26 -2.87; Al -1.08 1.45 2.31; Al -2.72 -0.79 0.89; N -1.09 2.68 0.85; Al -0.38 -1.83 2.54; N 1.72 -1.07 -2.50; N -3.17 0.84 0.05; N 1.99 2.47 1.20; Al 2.44 -1.05 2.23; N 0.34 -3.43 -0.69; N -2.73 -2.29 -0.32; Al 0.92 2.53 -2.38"}, "highest_top": {"distance_from_the_lowest_site_Å": 7.2, "film's_bonds_changed_since_then": {"broken": {"Al–N": 4}, "made": {"Al–N": 4}}, "neighbours_Å": "N 1.92, N 1.96, Al 2.24, Al 2.28, N 2.38, Al 2.46", "guest's_Bader_charge_e": 0.42, "cell's_moment_μB": 3.0, "guest's_Hirshfeld_moment_μB": 2.63, "highest_filled_level": {"over_the_film's_valence_edge_eV": 1.25, "share_on_the_guest": 0.77}, "film's_strain_energy_eV": 2.68, "atoms_within_3.6_Å_of_the_guest_xyz": "N -1.78 0.67 -0.28; N 1.85 -0.27 -0.56; Al 1.63 -0.90 1.24; Al -1.74 0.03 1.47; N -0.06 -0.27 2.36; Al 0.94 -0.56 -2.21; Al -1.54 0.28 -2.07; N -0.66 -2.53 0.47; N -0.76 -1.42 -2.15; Al 2.46 1.50 -0.77; N -0.01 1.02 -2.88; N 1.15 2.85 -0.65; Al 0.97 1.17 2.91; Al 0.07 3.29 0.71; Al -1.71 -2.70 -1.09; Al -2.64 2.13 0.28; N 2.64 0.40 2.33"}, "hops": [{"top_eV": 2.58, "neighbours_at_the_top_Å": "N 1.93, N 2.04, Al 2.18, Al 2.33, N 2.36, Al 2.47", "next_site_eV": 0.81, "neighbours_there_Å": "N 1.92, N 1.99, N 2.32, N 2.34, Al 2.35, Al 2.41", "guest_moves_Å": 3.3, "film's_largest_move_Å": 1.4, "lesser_sites_passed": 2}, {"top_eV": 2.19, "neighbours_at_the_top_Å": "N 1.80, N 2.12, Al 2.40, Al 2.42, Al 2.51, Al 2.55", "next_site_eV": 1.62, "neighbours_there_Å": "N 1.79, N 2.05, N 2.47, Al 2.56, N 2.61, Al 2.64", "guest_moves_Å": 3.0, "film's_largest_move_Å": 1.7, "lesser_sites_passed": 3}, {"top_eV": 2.27, "neighbours_at_the_top_Å": "N 1.87, N 2.15, Al 2.27, N 2.38, Al 2.40, Al 2.58", "next_site_eV": 1.94, "neighbours_there_Å": "N 2.08, N 2.15, N 2.37, Al 2.37, N 2.38, Al 2.39, N 2.50, Al 2.53, Al 2.78", "guest_moves_Å": 2.1, "film's_largest_move_Å": 1.7, "lesser_sites_passed": 1}, {"top_eV": 2.26, "neighbours_at_the_top_Å": "N 2.10, N 2.18, Al 2.31, Al 2.33, N 2.34, N 2.35, N 2.36, Al 2.36, N 2.54, Al 2.64", "next_site_eV": 1.46, "neighbours_there_Å": "N 1.94, N 1.98, N 2.17, Al 2.34, Al 2.46, Al 2.97", "guest_moves_Å": 2.5, "film's_largest_move_Å": 0.8, "lesser_sites_passed": 2}, {"top_eV": 2.38, "neighbours_at_the_top_Å": "N 1.98, N 2.02, N 2.17, N 2.26, Al 2.30, Al 2.39", "next_site_eV": 1.29, "neighbours_there_Å": "N 1.87, N 2.01, N 2.12, Al 2.41, N 2.56", "guest_moves_Å": 2.9, "film's_largest_move_Å": 1.1, "lesser_sites_passed": 2}, {"top_eV": 3.19, "neighbours_at_the_top_Å": "N 1.92, N 1.96, Al 2.24, Al 2.28, N 2.38, Al 2.46", "next_site_eV": 1.75, "neighbours_there_Å": "N 1.80, N 1.88, Al 2.42, Al 2.42, Al 2.47, N 2.50, N 2.52, Al 2.62", "guest_moves_Å": 4.1, "film's_largest_move_Å": 1.1, "lesser_sites_passed": 6}], "film's_bonds_changed_at_the_end": {"broken": {"Al–N": 2}, "made": {"Al–N": 3}}, "lasting_change_in_the_film_eV": -0.15}}, "cell 3": {"search": "13 paths that a learned potential proposed, 433 pulls and 21 bands met 147 sites and 60 converged saddles, in 14,911 force calls, of which the last 4,835 gained little or nothing.", "barrier_eV": {"r²SCAN": 3.06, "r²SCAN+rVV10": 3.07, "PBEsol": 2.91, "HSE06": 3.02, "DD-PBE0": 3.02}, "r²SCAN": {"lowest_site": {"film's_bonds_changed": {"broken": {"Al–N": 3}, "made": {"Al–N": 2}}, "neighbours_Å": "N 1.87, N 1.88, N 2.41, Al 2.44, Al 3.09", "guest's_Bader_charge_e": 0.39, "cell's_moment_μB": 3.0, "guest's_Hirshfeld_moment_μB": 2.78, "highest_filled_level": {"over_the_film's_valence_edge_eV": -0.04, "share_on_the_guest": 0.8}, "lowest_empty_level": {"over_the_film's_valence_edge_eV": 1.98, "share_on_the_guest": 0.65}, "film's_strain_energy_eV": 2.34, "atoms_within_3.6_Å_of_the_guest_xyz": "N -0.81 1.63 0.42; N 1.16 -1.37 -0.53; N 0.13 1.13 -2.13; Al -1.52 -1.52 -1.17; Al 1.20 -0.36 -2.23; Al 0.20 2.57 -1.01; Al 0.25 -2.94 0.05; Al 0.11 2.37 1.82; Al -2.07 -1.57 1.68; Al 2.82 -1.28 0.57; Al -2.57 1.46 1.11; N -0.50 -2.71 1.71; Al -1.56 1.03 -2.75; N 1.85 1.83 2.17; N -2.96 -1.72 0.05; N -2.40 -0.56 -2.40; Al 1.68 0.26 3.11; N -2.55 0.07 2.47; Al 2.91 2.00 0.64"}, "highest_top": {"distance_from_the_lowest_site_Å": 7.8, "film's_bonds_changed_since_then": {"broken": {"Al–N": 5}, "made": {"Al–N": 4}}, "neighbours_Å": "N 1.79, N 2.07, N 2.13, Al 2.34, N 2.37, Al 2.37", "guest's_Bader_charge_e": 0.42, "cell's_moment_μB": 3.0, "guest's_Hirshfeld_moment_μB": 2.64, "highest_filled_level": {"over_the_film's_valence_edge_eV": 0.6, "share_on_the_guest": 0.62}, "lowest_empty_level": {"over_the_film's_valence_edge_eV": 2.17, "share_on_the_guest": 0.61}, "film's_strain_energy_eV": 4.01, "atoms_within_3.6_Å_of_the_guest_xyz": "N -1.33 0.00 1.21; N 2.00 -0.09 -0.53; N -0.50 0.91 -1.86; Al 1.91 0.12 1.35; N 0.09 -1.87 -1.45; Al 0.84 -0.26 -2.20; Al -1.52 1.79 0.79; Al -2.57 -0.97 0.18; Al -0.35 -2.88 0.11; Al 2.51 -1.90 -0.18; N 1.26 -2.79 1.01; Al -1.51 -1.76 -2.30; N 2.02 1.75 2.10; Al -1.61 -0.30 3.01; N -0.49 3.28 0.93; N -2.10 -2.71 0.45; Al 1.41 3.02 0.93; Al 3.18 1.29 -0.94"}, "hops": [{"top_eV": 3.04, "neighbours_at_the_top_Å": "N 2.08, N 2.15, N 2.20, N 2.23, Al 2.29, Al 2.31, Al 2.40, Al 2.52, N 2.58", "next_site_eV": 1.36, "neighbours_there_Å": "N 1.91, N 2.11, N 2.27, Al 2.35, Al 2.52, Al 2.69", "guest_moves_Å": 4.2, "film's_largest_move_Å": 1.4, "lesser_sites_passed": 2}, {"top_eV": 2.91, "neighbours_at_the_top_Å": "N 1.88, N 2.03, Al 2.21, Al 2.35, N 2.40, N 2.54", "next_site_eV": 2.44, "neighbours_there_Å": "N 2.14, N 2.24, Al 2.27, N 2.30, Al 2.32, N 2.38, Al 2.51, N 2.54, N 2.58, Al 2.63", "guest_moves_Å": 1.7, "film's_largest_move_Å": 1.3}, {"top_eV": 2.74, "neighbours_at_the_top_Å": "N 1.92, N 2.02, N 2.28, Al 2.31, Al 2.43, Al 2.45, Al 2.94", "next_site_eV": 2.47, "neighbours_there_Å": "N 1.81, N 2.14, N 2.17, Al 2.26, N 2.39, Al 2.45, Al 2.51", "guest_moves_Å": 2.5, "film's_largest_move_Å": 0.9, "lesser_sites_passed": 3}, {"top_eV": 3.06, "neighbours_at_the_top_Å": "N 1.79, N 2.07, N 2.13, Al 2.34, N 2.37, Al 2.37", "next_site_eV": 1.68, "neighbours_there_Å": "N 1.84, N 1.86, Al 2.44, Al 2.45", "guest_moves_Å": 1.8, "film's_largest_move_Å": 1.4}, {"top_eV": 2.02, "neighbours_at_the_top_Å": "N 1.84, N 2.10, Al 2.47, Al 2.54, N 2.59", "next_site_eV": 1.43, "neighbours_there_Å": "N 1.80, N 1.88, Al 2.40, Al 2.44, Al 2.46, N 2.46, Al 2.76", "guest_moves_Å": 1.8, "film's_largest_move_Å": 1.2, "lesser_sites_passed": 1}, {"top_eV": 2.35, "neighbours_at_the_top_Å": "N 1.84, N 1.91, Al 2.22, N 2.34, Al 2.43", "next_site_eV": 1.9, "neighbours_there_Å": "N 2.06, N 2.27, N 2.30, N 2.31, Al 2.39, N 2.43, Al 2.46, Al 2.48, Al 2.51", "guest_moves_Å": 2.9, "film's_largest_move_Å": 0.9, "lesser_sites_passed": 2}], "film's_bonds_changed_at_the_end": {"broken": {"Al–N": 2}, "made": {"Al–N": 3}}, "lasting_change_in_the_film_eV": -0.69}}}, "doubts": ["Some of these results are doubtful; see the notes after them."], "notes_on_the_results": {"doubts": ["In cell 1 the guest leaves the film damaged, so a lower way probably exists, which may be a collective one."]}, "run_times": ["further relaxations at one charge, in r²SCAN at the searches' cutoff, in our DFT code, 3 runs (109 atoms): 113 to 122 s each on one H100.", "a stretch of the search for hops, in r²SCAN at the searches' cutoff, in our DFT code, 5 runs (109 atoms): 930 to 2,441 s each on one H100.", "bands that could complete a lower chain, in r²SCAN at the searches' cutoff, in our DFT code, 2 runs (109 atoms): 90 to 108 s each on one H100.", "single points in r²SCAN, with the search for lower states, in our DFT code, 12 runs (108 to 109 atoms): 33 to 870 s each on 8 vCPUs (AMD EPYC 9755).", "single points in r²SCAN, then r²SCAN+rVV10, then PBEsol, with the search for lower states, in our DFT code, 8 runs (109 atoms): 130 to 308 s each on 8 vCPUs (AMD EPYC 9755).", "single points in HSE06, then DD-PBE0, with the search for lower states, in our DFT code, 8 runs (109 atoms): 24 to 37 s each on one H100.", "relaxations of the film with the guest taken out, in r²SCAN at the searches' cutoff, in our DFT code, 3 runs (108 atoms): 107 to 125 s each on 4 vCPUs (AMD EPYC 9755).", "searches for saddles and their ends with a learned potential, and not DFT, 4 runs (109 atoms): 247 to 381 s each on one shared H100.", "saddles from proposed paths, in r²SCAN at the searches' cutoff, in our DFT code, 2 runs (109 atoms): 485 to 521 s each on one H100."]}